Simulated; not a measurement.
{"material": "amorphous SiO₂/largely crystalline HfO₂ with an oxide layer of 75% U and 25% Te", "family": "dipole layers between amorphous silica and largely crystalline hafnia", "design": {"dopant": "Te", "codopant": "U", "share": 75}, "added_cations_1e14_per_cm2": {"Te": 1.81, "U": 5.44}, "method": "Learned potentials made this structure. NEP89 quenched the two films, and PET-MAD relaxed them, and then, with every mass set to 25 u, melted the middle of the stack at 5000 K, held it at 3200 K for 4.5 ps, cooled it to 1400 K in 9 ps and then to 100 K, and relaxed it. r²SCAN at 500 eV (PAW, Γ point, dipole correction) then relaxed it for up to 12 steps, towards 0.12 eV/Å. Atoms tagged 0 stayed where the potentials put them, and those tagged 2 moved as one body. The undoped stacks' and crystalline oxides' values were calculated beforehand in the DFT code, with the same PAW files. A threshold shift is the vacuum step of a blank, which is the same stack with a layer of HfO₂, less this stack's.", "check_against_measurements": "This method missed its check: for six elements, differences between mean shifts were 0.32 V off, where 0.25 was allowed and predicting no change gives 0.44. That supports a large change's direction, and not its size. The other quantities are unchecked. No measured shift was compared for Te. No measured shift was compared for U.", "limits": "There is no silicon channel, gate metal or fixed charge, and the layer was put at the interface by hand. The potentials have no explicit long-range electrostatics. PET-MAD's energies favour large dipoles more than r²SCAN's do, so it probably exaggerates differences between layers. The slab's free faces can set its gap. The melt's height is fixed by an assumed volume for each oxide, which the added thickness mostly repeats.", "note": "This is one small glass. Its step scatters from glass to glass by 0.6 to 1.2 V, depending on the layer, so only the mean of many is a prediction. A state's shares are as the DFT code divides it among the atoms, and another division would give other shares.", "zero_of_the_shifts": "The blank only adds HfO₂ to HfO₂, which should shift nothing, yet its vacuum step lies 0.26 ± 0.05 V from that of the stack with no layer, for an unknown cause. So the zero of these shifts is unsure by about that much, and those from the blank were mostly more negative than the measured ones.", "threshold_shift_of_all_cells_V": {"mean": -0.305, "standard_error": 0.071, "cells": 121, "mean_from_the_stack_with_no_layer": -0.029}, "r2SCAN": {"vacuum_step_hafnia_less_silica_eV": -1.316, "slab_gap_eV": 1.473, "highest_filled_state_shares": {"O": 0.94, "Si": 0.04, "Hf": 0.0, "U": 0.02, "Te": 0.0}, "lowest_empty_state_shares": {"O": 0.15, "Si": 0.01, "Hf": 0.0, "U": 0.85, "Te": 0.0}, "threshold_shift_V": -0.46, "largest_force_left_eV_per_angstrom": 0.307, "dopants": {"Te": {"effective_coordination_number": 3.42, "oxygen_bond_angstrom": 1.945, "share_of_its_oxygens_on_Si": 0.14, "share_of_its_oxygens_on_Hf": 0.71}, "U": {"effective_coordination_number": 4.55, "oxygen_bond_angstrom": 2.013, "share_of_its_oxygens_on_Si": 0.33, "share_of_its_oxygens_on_Hf": 0.41}}, "Si_O_Si_bridges": 38, "oxygens_on_one_Si": 20, "O_O_bonds": 0}, "structure_from_the_learned_potentials": {"cell_angstrom": [10.5, 10.5, 31.0], "elements": "O O Si O Si Si Si O O O O Si O O O O O O O Si O Si O Si O Si Si O O Si O Si O O O O O Si O O Si O Si Si O O Si O O O O Si Si O O O Si O Si O O O O O O O O Si O Si Si O O O O O Hf O O Hf Hf Hf O O Hf O O O O O Hf O O Hf Hf Hf Hf O O O O O Hf O Hf O O O Hf O O O O O O O Hf Hf Hf Hf Hf O Hf Hf O O O O O O Hf O O Hf O O O Hf O O Hf O O O O O O O U O O U O O O O O U O Te O O Te O O U O O O U O O O U", "tags": "101011100100100101101010100100100100001110111010000001001110011101100010112121111111211222211212121111211221211222221111112121111111211112211111111111111111111111111111111111", "positions_angstrom": [[3.64, 1.286, 10.161], [4.858, 1.587, 7.783], [4.747, 6.573, 9.66], [4.294, 5.002, 6.861], [9.616, 7.576, 11.685], [4.052, 1.739, 11.671], [6.354, 9.488, 20.023], [9.667, 4.363, 6.265], [8.791, 8.791, 8.409], [2.792, 8.021, 12.454], [9.619, 6.216, 7.929], [8.195, 3.984, 6.886], [3.668, 5.568, 10.33], [8.882, 0.385, 5.314], [7.023, 5.058, 6.53], [1.701, 4.051, 11.526], [2.601, 3.229, 6.049], [4.814, 2.66, 14.907], [7.277, 2.643, 10.578], [2.325, 1.642, 6.15], [9.957, 9.902, 20.341], [7.65, 1.052, 6.16], [2.573, 9.69, 15.315], [9.894, 7.629, 8.665], [8.125, 6.964, 11.579], [5.708, 5.776, 7.118], [1.197, 8.036, 6.389], [7.115, 3.86, 14.3], [0.794, 8.129, 7.987], [0.125, 5.529, 6.835], [5.551, 7.318, 10.86], [8.999, 10.402, 8.414], [2.305, 1.253, 7.753], [3.49, 5.429, 12.99], [0.942, 1.291, 5.408], [7.701, 0.554, 7.712], [5.988, 5.991, 8.705], [3.509, 1.893, 8.66], [5.535, 1.39, 12.312], [10.373, 8.204, 14.753], [3.213, 4.672, 11.624], [0.524, 9.231, 5.537], [6.597, 6.598, 11.875], [4.873, 2.846, 16.537], [1.942, 6.81, 14.91], [8.339, 3.732, 8.483], [9.62, 1.653, 13.846], [3.242, 3.494, 8.67], [4.696, 9.592, 7.226], [5.389, 7.23, 6.456], [7.774, 2.646, 6.107], [4.857, 0.524, 6.525], [4.173, 8.086, 7.134], [10.009, 4.449, 13.121], [3.883, 7.493, 8.627], [3.593, 0.827, 5.541], [8.689, 2.66, 9.734], [6.149, 6.903, 13.378], [9.304, 9.142, 13.954], [1.544, 5.079, 7.495], [6.196, 0.616, 5.626], [0.286, 2.065, 12.795], [6.498, 4.975, 11.683], [9.424, 9.066, 12.343], [0.556, 6.672, 5.768], [9.127, 1.057, 9.61], [10.203, 7.589, 10.205], [10.387, 0.167, 5.894], [2.803, 8.039, 6.273], [2.924, 4.26, 7.264], [0.239, 3.537, 12.026], [10.269, 0.291, 7.504], [5.058, 2.869, 22.43], [8.516, 1.075, 22.817], [6.108, 4.622, 23.862], [2.259, 9.969, 19.329], [1.833, 6.368, 24.839], [5.038, 6.368, 22.428], [3.949, 4.055, 17.062], [1.52, 6.39, 21.138], [8.156, 4.047, 16.143], [0.152, 6.024, 14.364], [7.718, 6.436, 21.243], [8.552, 8.183, 22.873], [9.518, 1.12, 24.617], [7.656, 9.04, 19.049], [8.094, 1.354, 19.083], [6.106, 1.122, 23.869], [8.304, 2.869, 24.964], [3.162, 8.12, 24.8], [6.996, 6.374, 23.244], [9.5, 9.162, 17.113], [4.761, 2.689, 19.366], [1.833, 9.866, 24.843], [4.075, 8.11, 22.918], [6.996, 2.871, 23.244], [1.586, 2.913, 21.025], [8.302, 6.364, 24.959], [2.96, 8.088, 21.041], [6.772, 8.284, 16.841], [10.063, 2.961, 20.255], [0.526, 8.113, 21.697], [9.52, 4.62, 24.604], [9.753, 3.644, 17.39], [6.76, 2.827, 19.294], [3.158, 1.118, 24.79], [0.081, 2.862, 23.901], [5.673, 4.809, 19.698], [6.996, 9.872, 23.247], [8.532, 4.588, 22.843], [2.562, 6.368, 22.966], [8.301, 9.866, 24.97], [0.08, 6.367, 23.903], [0.08, 9.866, 23.912], [6.105, 8.122, 23.871], [0.793, 4.615, 25.677], [4.087, 4.606, 22.939], [4.067, 1.141, 22.925], [3.765, 0.937, 18.998], [9.123, 4.729, 20.848], [6.926, 7.067, 15.25], [7.987, 4.562, 19.048], [9.518, 8.12, 24.613], [9.124, 8.11, 20.913], [3.16, 4.622, 24.789], [2.206, 2.927, 19.045], [1.72, 8.105, 17.491], [2.554, 9.865, 22.969], [0.598, 4.669, 21.637], [0.626, 1.193, 21.617], [3.714, 4.496, 19.021], [5.019, 9.874, 22.424], [0.793, 1.12, 25.686], [9.156, 1.245, 20.808], [6.486, 2.98, 17.067], [7.548, 2.876, 21.196], [10.045, 6.444, 20.135], [1.832, 2.867, 24.837], [0.792, 8.114, 25.684], [7.396, 9.697, 21.267], [1.471, 9.909, 21.171], [9.429, 2.549, 15.19], [5.636, 0.366, 19.63], [2.563, 2.872, 22.97], [7.877, 8.718, 14.519], [0.167, 6.792, 12.548], [4.742, 9.364, 13.693], [8.728, 5.868, 15.232], [6.884, 3.15, 12.495], [0.93, 4.554, 15.615], [4.755, 7.033, 15.432], [4.522, 0.617, 14.422], [4.211, 3.36, 11.622], [0.638, 0.814, 17.228], [6.07, 0.333, 15.411], [3.149, 1.13, 12.87], [9.876, 0.124, 14.43], [3.432, 8.034, 18.797], [8.204, 1.661, 13.054], [6.644, 6.152, 18.747], [3.121, 1.17, 21.041], [2.003, 2.023, 15.392], [7.728, 9.843, 17.272], [2.37, 6.219, 19.275], [3.121, 4.539, 21.062], [0.874, 2.847, 16.572], [6.864, 5.589, 16.85], [4.234, 9.493, 17.91], [4.191, 1.461, 17.077], [0.934, 9.488, 16.272], [4.666, 6.432, 18.211], [5.379, 8.222, 20.033], [9.806, 3.37, 10.675], [3.625, 7.402, 13.915]]}, "structure_after_r2SCAN": {"cell_angstrom": [10.5, 10.5, 31.0], "elements": "O O Si O Si Si Si O O O O Si O O O O O O O Si O Si O Si O Si Si O O Si O Si O O O O O Si O O Si O Si Si O O Si O O O O Si Si O O O Si O Si O O O O O O O O Si O Si Si O O O O O Hf O O Hf Hf Hf O O Hf O O O O O Hf O O Hf Hf Hf Hf O O O O O Hf O Hf O O O Hf O O O O O O O Hf Hf Hf Hf Hf O Hf Hf O O O O O O Hf O O Hf O O O Hf O O Hf O O O O O O O U O O U O O O O O U O Te O O Te O O U O O O U O O O U", "tags": "101011100100100101101010100100100100001110111010000001001110011101100010112121111111211222211212121111211221211222221111112121111111211112211111111111111111111111111111111111", "positions_angstrom": [[3.611, 1.311, 10.164], [4.858, 1.587, 7.783], [4.764, 6.576, 9.654], [4.294, 5.002, 6.861], [9.597, 7.5, 11.629], [4.019, 1.713, 11.666], [6.619, 9.74, 19.823], [9.667, 4.363, 6.265], [8.791, 8.791, 8.409], [2.798, 8.093, 12.499], [9.619, 6.216, 7.929], [8.195, 3.984, 6.886], [3.732, 5.544, 10.364], [8.882, 0.385, 5.314], [7.023, 5.058, 6.53], [1.786, 3.983, 11.478], [2.601, 3.229, 6.049], [5.237, 2.742, 14.65], [7.429, 2.788, 10.818], [2.325, 1.642, 6.15], [10.188, 9.955, 20.198], [7.65, 1.052, 6.16], [2.958, 9.584, 15.091], [9.894, 7.629, 8.665], [8.184, 6.718, 11.443], [5.708, 5.776, 7.118], [1.197, 8.036, 6.389], [7.416, 4.09, 14.283], [0.794, 8.129, 7.987], [0.125, 5.529, 6.835], [5.587, 7.308, 10.854], [8.999, 10.402, 8.414], [2.305, 1.253, 7.753], [3.402, 5.514, 13.014], [0.942, 1.291, 5.408], [7.701, 0.554, 7.712], [5.988, 5.991, 8.705], [3.509, 1.893, 8.66], [5.52, 1.32, 12.235], [10.276, 8.201, 14.518], [3.238, 4.68, 11.656], [0.524, 9.231, 5.537], [6.639, 6.537, 11.827], [5.142, 2.946, 16.298], [1.864, 7.237, 15.102], [8.339, 3.732, 8.483], [9.608, 1.687, 13.794], [3.242, 3.494, 8.67], [4.696, 9.592, 7.226], [5.389, 7.23, 6.456], [7.774, 2.646, 6.107], [4.857, 0.524, 6.525], [4.173, 8.086, 7.134], [10.218, 4.46, 13.117], [3.883, 7.493, 8.627], [3.593, 0.827, 5.541], [8.704, 2.707, 9.779], [6.304, 6.96, 13.334], [9.198, 9.188, 13.826], [1.544, 5.079, 7.495], [6.196, 0.616, 5.626], [0.209, 2.046, 12.67], [6.344, 4.936, 11.79], [9.178, 8.972, 12.234], [0.556, 6.672, 5.768], [9.091, 1.085, 9.61], [10.25, 7.613, 10.19], [10.387, 0.167, 5.894], [2.803, 8.039, 6.273], [2.924, 4.26, 7.264], [0.289, 3.538, 11.95], [10.269, 0.291, 7.504], [5.271, 2.968, 22.245], [8.718, 1.189, 22.661], [6.306, 4.718, 23.685], [2.525, 10.064, 19.25], [2.031, 6.464, 24.662], [5.245, 6.463, 22.245], [4.287, 4.196, 16.841], [1.725, 6.427, 20.962], [8.409, 4.066, 16.206], [0.256, 6.037, 14.321], [7.932, 6.495, 21.063], [8.729, 8.284, 22.679], [9.717, 1.216, 24.44], [7.888, 9.166, 18.892], [8.382, 1.426, 18.896], [6.305, 1.218, 23.692], [8.503, 2.965, 24.786], [3.361, 8.216, 24.623], [7.194, 6.47, 23.067], [9.746, 8.773, 17.055], [4.92, 2.803, 19.127], [2.032, 9.962, 24.665], [4.301, 8.208, 22.776], [7.195, 2.967, 23.067], [1.809, 2.966, 20.836], [8.501, 6.46, 24.782], [3.18, 8.164, 20.888], [6.946, 8.158, 16.847], [10.298, 3.014, 20.106], [0.732, 8.152, 21.54], [9.718, 4.716, 24.427], [10.141, 3.582, 17.325], [6.938, 2.771, 19.146], [3.357, 1.214, 24.613], [0.28, 2.958, 23.724], [5.939, 4.821, 19.553], [7.195, 9.968, 23.07], [8.728, 4.664, 22.659], [2.774, 6.445, 22.787], [8.5, 9.962, 24.793], [0.279, 6.463, 23.726], [0.279, 9.962, 23.735], [6.304, 8.218, 23.694], [0.992, 4.711, 25.5], [4.285, 4.698, 22.764], [4.274, 1.248, 22.758], [3.92, 1.096, 18.789], [9.347, 4.757, 20.663], [7.021, 6.993, 15.218], [8.237, 4.539, 18.754], [9.717, 8.216, 24.436], [9.351, 8.158, 20.732], [3.359, 4.718, 24.612], [2.407, 2.914, 18.778], [2.007, 8.227, 17.497], [2.77, 9.955, 22.798], [0.797, 4.73, 21.476], [0.839, 1.264, 21.48], [3.977, 4.628, 18.82], [5.226, 9.975, 22.262], [0.991, 1.216, 25.509], [9.369, 1.296, 20.649], [6.729, 2.942, 16.9], [7.764, 2.94, 21.006], [10.254, 6.488, 19.955], [2.03, 2.963, 24.66], [0.99, 8.21, 25.507], [7.635, 9.952, 21.083], [1.649, 9.976, 21.049], [9.628, 2.569, 15.165], [5.919, 0.637, 19.41], [2.771, 2.973, 22.793], [7.858, 8.811, 14.619], [0.209, 6.808, 12.498], [4.928, 9.353, 13.484], [8.955, 5.893, 15.306], [6.644, 3.135, 12.72], [1.189, 4.628, 15.501], [4.874, 7.1, 15.368], [4.511, 0.528, 14.406], [4.228, 3.34, 11.761], [0.981, 0.492, 16.631], [6.028, 0.222, 15.361], [3.143, 1.058, 12.849], [9.829, 0.127, 14.264], [3.718, 8.197, 18.776], [8.094, 1.757, 13.21], [6.898, 6.171, 18.62], [3.351, 1.319, 20.854], [2.314, 2.246, 15.164], [8.089, 9.648, 17.023], [2.622, 6.33, 19.121], [3.32, 4.598, 20.847], [1.154, 2.85, 16.406], [6.948, 5.54, 16.75], [4.491, 9.657, 17.816], [4.327, 1.605, 16.795], [1.163, 9.126, 15.966], [4.94, 6.535, 18.177], [5.598, 8.504, 19.931], [9.94, 3.43, 10.562], [3.773, 7.521, 13.868]]}, "run_times": ["melt and quench of 2 cells with the learned potential PET-MAD, 64 runs (174 atoms): 2,227 to 6,177 s each on 4 vCPUs (AMD EPYC, Intel Xeon).", "r²SCAN relaxation, 127 runs (174 atoms): 573 to 6,241 s each on 16 vCPUs (AMD EPYC, Intel Xeon).", "HSE06 single point, 4 runs (174 atoms): 844 to 1,177 s each on 16 vCPUs (AMD EPYC)."]}